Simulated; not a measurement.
{"formula": "CdCr2S4", "space_group": "Fd-3m", "property": "relaxed structure and ground state", "method": {"name": "revPBE+D3", "program": "dft", "in_general": "The crystal is relaxed with density functional theory in a plane-wave PAW code, using revPBE+D3, with spin. That is revPBE, a GGA functional, with the D3(BJ) correction for dispersion forces. DFT starts from a learned potential's guess (PET-MAD or PET-OMat) where that lies near the starting structure, and from the starting structure too where the guess goes far. A few collinear magnetic orders are tried wherever a moment survives, and the relaxation keeps the starting symmetry unless such an order lowers it. All this is at 0 K, for perfectly ordered crystals, without zero-point energy, spin–orbit coupling or a Hubbard U."}, "caution": "Some of these results are doubtful; see the notes after them.", "structure": {"origin_choice": 2, "cell": {"a": 10.144}, "sites": [["Cd", "8a", 0.125, 0.125, 0.125], ["Cr", "16d", 0.5, 0.5, 0.5], ["S", "32e", 0.2651, 0.2651, 0.2651]], "relaxed_in": "revPBE+D3", "starting_structure": "a measured one from the Crystallography Open Database", "before_relaxation": {"space_group": "Fd-3m", "origin_choice": 2, "cell": {"a": 10.217}, "sites": [["Cd", "8a", 0.125, 0.125, 0.125], ["Cr", "16d", 0.5, 0.5, 0.5], ["S", "32e", 0.2643, 0.2643, 0.2643]]}}, "values": {"volume_Å3_per_atom": 18.64, "density_g_per_cm3": 4.39, "formation_energy_eV_per_atom": -0.884, "band_gap_eV": 0.46, "least_direct_gap_eV": 0.83, "magnetic_order": "ferromagnetic", "net_spin_moment_μB_per_formula_unit": 6.0, "largest_atomic_spin_moment_μB": 2.68}, "measured": ["Measured at an unlisted temperature: a = 10.217 Å (Physik (Berlin) 180, 244, 1992; COD 1541138). The relaxed volume is 2.1% smaller. In the measured cell, the relaxed fractional coordinates put every atom within 0.02 Å of its measured place."], "notes_on_the_results": {"notes": ["Relaxed CdCr₂S₄: space group Fd-3m, 14 atoms in the primitive cell, 18.64 Å³ per atom, 4.39 g/cm³", "Neighbours: Cd has 4 S at 2.46 Å [CdS₄ tetrahedron]. Cr has 6 S at 2.39 Å [CrS₆ octahedron, angles 82 to 98°]. S has 3 Cr at 2.39 Å and 1 Cd at 2.46 Å. The shortest Cr–Cr distance is 3.59 Å.", "Formation energy: −0.884 eV per atom, from hcp Cd (space group P6_3/mmc), antiferromagnetic bcc Cr (space group Im-3m) and orthorhombic S₈ (space group Fddd).", "D3's coefficients for Cr aren't steady in this crystal. As its lengths go from 85% to 102%, their change moves D3's energy by 221 meV per atom, by the program s-dftd3. In our tests of HSE06+D3, crystals in which it moved by over 8 meV per atom typically came out 2% larger in volume than in r²SCAN+rVV10, and others 3% smaller. So this cell and its energy may be false.", "Magnetism: ferromagnetic, with a net moment of 6.00 μB per formula unit (μ₀M = 0.536 T). The moments within atomic spheres, whose radii are about 0.4 of each atom's shortest bond and so grow with it, are Cr 2.68, S −0.05 μB.", "This is the lowest state found from six collinear starts. On the structure relaxed from parallel spins, rougher runs with fewer k-points give the states these energies in meV per Cr, by the share of Cr–Cr pairs that are opposed: parallel, 0; 1/4 at 3.59 Å and half at 6.21 Å, +5.4; 1/3 at 3.59 Å and 2/3 at 6.21 Å, +6.4; 2/3 at 3.59 Å and 1/3 at 6.21 Å, +29. With each relaxed and with the full k-points, the best other state lies 3.4 meV per Cr higher. The gap depends on that small lead: on the k-points of the final runs in revPBE+D3, the opposed order at +3.4 meV per Cr has a gap about 0.7 eV wider than this one's. The list leaves out further states, from +41 up.", "Band gap (revPBE+D3): 0.46 eV, from the top of the valence bands at a point near k = (0.61, 0.61, 0) in the majority spin to the bottom of the conduction bands at Γ in the other. The least direct gap within one spin is 0.83 eV, at Γ. Here k is in the reciprocal axes of the conventional cell."], "on_the_method": {"caveats": ["D3's coefficients for Cr aren't steady in this crystal. As its lengths go from 85% to 102%, their change moves D3's energy by 221 meV per atom, by the program s-dftd3. In our tests of HSE06+D3, crystals in which it moved by over 8 meV per atom typically came out 2% larger in volume than in r²SCAN+rVV10, and others 3% smaller. So this cell and its energy may be false.", "D3's coefficients change steeply with this crystal's size, which may have given it a false cell, energy, modulus or magnetic order."]}}, "run_times": {"this_calculation": ["revPBE+D3 single point, 8 runs: from 5 s (14 atoms, 4×4×4 k-mesh, light settings) to 43 s (28 atoms, 32 k-points, spin-polarised, light settings) on 4 vCPUs, summing to 3.3 min.", "revPBE+D3 single point (28 atoms, 108 k-points, spin-polarised): 25 s on 16 vCPUs (AMD EPYC).", "revPBE+D3 relaxation (14 atoms, 4×4×4 k-mesh, spin-polarised, 8 steps): 48 s on 4 vCPUs (Intel Xeon).", "revPBE+D3 relaxation (28 atoms, 25 k-points, spin-polarised, 9 steps): 44 s on 16 vCPUs (AMD EPYC).", "revPBE+D3 single point with band energies, 2 runs (14 atoms, 6×6×6 k-mesh, spin-polarised): 19 s (bands at 11 k-points) and 33 s (bands at 33 k-points) on 4 vCPUs (AMD EPYC).", "s-dftd3, D3 dispersion energies at several volumes (14 atoms): 1 s on 4 vCPUs (AMD EPYC).", "Together these used 38 vCPU-minutes."]}}